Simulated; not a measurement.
{"formula": "RhIr3Ge4", "space_group": "Pm", "property": "optical response and colour of a metal", "method": {"name": "r²SCAN", "program": "dft", "known_error": "In our tests on 21 metals, its reflectance near 633 nm missed the measured one by 4 percentage points in the median, but by 19 to 28 in copper, TiN and AuAl₂, and in an earlier test by 38 in VN."}, "notes": ["The spectrum is that of independent particles, without local fields or spin–orbit coupling. The free electrons' damping isn't calculated, but taken as 0.1 eV. The transitions between bands are smeared by 0.1 eV, and their lifetimes, which would smooth peaks and dips, are left out.", "A reflectance is a flat surface's at normal incidence, and the colour is that of its mirror reflection in daylight. They and ε are means over polarisations. The film is free-standing and has that mean ε, and the sunlight is AM1.5G. The sphere is far smaller than the wavelength, and a value for a range is a mean over photon energy.", "The lowest plasmon is taken as the first energy at which ε₁ rises through zero with an ε₂ under 2, or under 5 if that zero is sharp. The strongest peak of energy loss can lie far higher. Over 8 eV ε₁ often grazes zero, so the plasmon can be many eV wide, and another zero could have counted. Its energy hasn't been tested against measurement."], "structure": {"cell": {"a": 5.589, "b": 3.527, "c": 6.298, "beta": 89.98}, "sites": [["Rh", "1a", 0, 0, 0], ["Ir", "1a", 0.4996, 0, 0.0846], ["Ir", "1b", 0.0054, 0.5, 0.5826], ["Ir", "1b", 0.505, 0.5, 0.5008], ["Ge", "1a", 0.31, 0, 0.7178], ["Ge", "1a", 0.8083, 0, 0.3675], ["Ge", "1b", 0.1983, 0.5, 0.214], ["Ge", "1b", 0.6953, 0.5, 0.8682]], "relaxed_in": "r²SCAN", "starting_structure": "a calculated one from the Open Quantum Materials Database"}, "values": {"unscreened_plasma_energy_of_free_electrons_eV": 4.83, "least_unscreened_plasma_energy_over_polarisations_eV": 3.21, "polarisation_of_plasmon_and_onset": "in the direction in which the crystal conducts best", "lowest_plasmon_eV": 20.97, "interband_onset_eV": null, "reflectance_percent": {"450 nm": 47, "550 nm": 44, "633 nm": 46, "650 nm": 46}, "permittivity_at_633_nm": {"ε1": 7.4, "ε2": 16}, "interband_ε2": {"0.5 eV": 19, "0.75 eV": 13, "1 eV": 10, "1.25 eV": 11, "1.5 eV": 11, "2 eV": 16, "3 eV": 13, "5 eV": 12}, "colour_CIELAB": {"L*": 73, "a*": 3, "b*": -2, "C*": 4}, "sunlight_absorbed_by_an_opaque_piece_percent": 50, "daylight_through_a_10_nm_film_percent": 30, "width_of_hyperbolic_range_eV": 0.24, "absorption_of_a_small_sphere_in_water_um2_per_um3": {"400 to 700 nm": 12, "700 to 1350 nm": 6.6}, "mean_interband_ε2_from_800_to_2500_nm": 12}, "ground_state": {"method": "r²SCAN", "program": "dft", "energy_above_hull_meV_per_atom": 0, "magnetic_order": "none"}, "notes_on_the_results": {"notes": ["The free electrons' plasma energy is 4.83 eV (6.3 along b, 4.5 along c and 3.2 along a). The plasmon is given for light polarised in the direction in which the crystal conducts best. That polarisation's ε₁ first rises through zero at 1.51 eV, but with an ε₂ of 11 that is too damped to count as a plasmon. The lowest zero that is sharp, or has little loss, is the plasmon at 20.97 eV.", "Up to 8 eV, the mean ε₂ of the transitions between bands has a local peak of 16 at 2.6 eV. For light polarised in the direction in which the crystal conducts best, the ε₂ of the transitions between bands is already over 1 at 0.3 eV, the lowest energy that is looked at, so no onset is given. A clear window, in which it stays under 1 just above the plasmon, is looked for only where the plasmon lies under 5 eV.", "At 633 nm, by axis, ε is 1.6 + 20i along b, 8.3 + 19i along c and 12 + 10i along a. Depending on the polarisation, the reflectance runs from 39 to 52%, a contrast of 14 points by the unrounded values.", "Between 0.5 and 5 eV, a small sphere of it in water absorbs with its most prominent peak at 1.44 eV, where its cross-section for each volume is 8.5 μm² per μm³ and ε is −2.7 + 10i for the polarisation that absorbs most. By 5 eV that cross-section has risen further, to 33. The sphere's plasmon needs ε₁ near −3.5 and a small ε₂.", "From 0.99 eV to 1.23 eV the crystal is hyperbolic: ε₁ is negative for one polarisation and positive for another, and in both larger in size than ε₂. The loss matters least at 1.07 eV, where ε is −21 + 15i along b and 9.2 + 6.6i along a. Its lower end is set by the positive ε₁, and just beyond it ε is 5.8 + 6.1i along a. Its upper end is set by the negative ε₁, and just beyond it ε is −12 + 12i along b."]}, "run_times": {"this_property": ["r²SCAN single point with independent-particle optics (8 atoms, 450 k-points, 225-point k-mesh for the optics, 122 bands, k·p interpolation between the k-points): 2.0 min on 4 vCPUs (AMD EPYC)."]}}